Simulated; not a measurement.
{"formula": "Sc6RuGa5", "space_group": "Cmmm", "property": "optical response and colour of a metal", "method": {"name": "r²SCAN", "program": "dft", "known_error": "In our tests on 21 metals, its reflectance near 633 nm missed the measured one by 4 percentage points in the median, but by 19 to 28 in copper, TiN and AuAl₂, and in an earlier test by 38 in VN."}, "notes": ["The spectrum is that of independent particles, without local fields or spin–orbit coupling. The free electrons' damping isn't calculated, but taken as 0.1 eV. The transitions between bands are smeared by 0.1 eV, and their lifetimes, which would smooth peaks and dips, are left out.", "A reflectance is a flat surface's at normal incidence, and the colour is that of its mirror reflection in daylight. They and ε are means over polarisations. The film is free-standing and has that mean ε, and the sunlight is AM1.5G. The sphere is far smaller than the wavelength, and a value for a range is a mean over photon energy.", "The lowest plasmon is taken as the first energy at which ε₁ rises through zero with an ε₂ under 2, or under 5 if that zero is sharp. The strongest peak of energy loss can lie far higher. Over 8 eV ε₁ often grazes zero, so the plasmon can be many eV wide, and another zero could have counted. Its energy hasn't been tested against measurement."], "structure": {"cell": {"a": 4.668, "b": 14.009, "c": 6.65}, "sites": [["Sc", "4k", 0, 0, 0.2511], ["Sc", "8n", 0, 0.3354, 0.2445], ["Ru", "2b", 0.5, 0, 0], ["Ga", "2c", 0.5, 0, 0.5], ["Ga", "4i", 0, 0.1605, 0], ["Ga", "4j", 0, 0.1701, 0.5]], "relaxed_in": "r²SCAN", "starting_structure": "a calculated one from the Alexandria database"}, "values": {"unscreened_plasma_energy_of_free_electrons_eV": 2.27, "least_unscreened_plasma_energy_over_polarisations_eV": 2.0, "polarisation_of_plasmon_and_onset": "along c", "lowest_plasmon_eV": 14.45, "interband_onset_eV": null, "reflectance_percent": {"450 nm": 53, "550 nm": 54, "633 nm": 57, "650 nm": 58}, "permittivity_at_633_nm": {"ε1": 0.1, "ε2": 25}, "interband_ε2": {"0.5 eV": 32, "0.75 eV": 32, "1 eV": 30, "1.25 eV": 39, "1.5 eV": 36, "2 eV": 24, "3 eV": 18, "5 eV": 8.3}, "colour_CIELAB": {"L*": 79, "a*": 2, "b*": 1, "C*": 2}, "sunlight_absorbed_by_an_opaque_piece_percent": 43, "daylight_through_a_10_nm_film_percent": 20, "width_of_hyperbolic_range_eV": 0.0, "absorption_of_a_small_sphere_in_water_um2_per_um3": {"400 to 700 nm": 12, "700 to 1350 nm": 3.3}, "mean_interband_ε2_from_800_to_2500_nm": 34}, "ground_state": {"method": "r²SCAN", "program": "dft", "energy_above_hull_meV_per_atom": 14, "magnetic_order": "none"}, "notes_on_the_results": {"notes": ["The free electrons' plasma energy is 2.27 eV (2.4 along a, 2.0 along b and 2.4 along c). The plasmon is given for light polarised along c, where the crystal conducts best. That polarisation's ε₁ first rises through zero at 0.34 eV, but with an ε₂ of 42 that is too damped to count as a plasmon. The lowest zero that is sharp, or has little loss, is the plasmon at 14.45 eV.", "Up to 8 eV, the mean ε₂ of the transitions between bands has a local peak of 40 at 1.4 eV. For light polarised along c, the ε₂ of the transitions between bands is already over 1 at 0.3 eV, the lowest energy that is looked at, so no onset is given. A clear window, in which it stays under 1 just above the plasmon, is looked for only where the plasmon lies under 5 eV.", "At 633 nm, by axis, ε is 1.6 + 25i along a, 0.20 + 26i along b and −1.5 + 23i along c.", "The absorption of a small sphere of it in water has no strong, clear peak between 0.5 and 5 eV, but rises to 63 μm² per μm³ by 5 eV. The sphere's plasmon needs ε₁ near −3.5 and a small ε₂.", "From 2.63 eV to 3.00 eV, ε₁ is negative for one polarisation and positive for another, and that is the widest of several such stretches. But to count as hyperbolic it has to be larger in size than ε₂ in both, and no such range is 0.05 eV wide. Within that stretch it comes nearest at 2.83 eV, where ε is −1.5 + 19i along a, −0.97 + 19i along b and 1.4 + 18i along c."]}, "run_times": {"this_property": ["r²SCAN single point with independent-particle optics (12 atoms, 270 k-points, 135-point k-mesh for the optics, 173 bands, k·p interpolation between the k-points): 1.9 min on 4 vCPUs (AMD EPYC)."]}}